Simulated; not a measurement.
{"property": "capture of carriers at a defect's level", "host": "bixbyite In₂O₃", "formula": "In2O3", "space_group": "Ia-3", "defect": "C on a site of O next to Ti on a site of In", "symbol": "C_O–Ti_In", "level": "(+2/+1)", "lies_on": "site 2 of In's 2 kinds (6 O at a mean 2.19 Å in the crystal)", "series": ["Capture at the levels of C_O–Ti_In in bixbyite In₂O₃", "Capture at the (+2/+1) level of C_O in bixbyite In₂O₃, alone and with a neighbouring defect", "Capture at the (+2/+1) level of Ti_In in bixbyite In₂O₃, alone and with a neighbouring defect"], "method": "Every value is calculated by DFT, and not measured, in our plane-wave PAW DFT code. Each is under its method's name: the screened hybrid HSE06; DD-r²SCAN, which is r²SCAN with a share of 1/ε∞ = 0.232 of unscreened exact exchange; the middle-range hybrid HISS; or plain r²SCAN, whose gap is too narrow. The cell has 160 sites, on r²SCAN's lattice, with one mean-value k-point and smooth cutoffs centred on 510 eV (HSE06 and HISS) and 540 eV (DD-r²SCAN and r²SCAN). Each charge's start came from a search of many sites, shapes and spins in r²SCAN and HSE06, on an earlier build. HSE06 relaxed those starts. To find two states that a downhill path joins, one charge's structure is then given the other charge and relaxed. Each method relaxed both states at those spins, and followed each along the line through the minima, with closed shells kept unpolarised. Lower electronic states were searched for at both minima's structures, and not at the other points. The points take a looser SCF tolerance than the default, which moved a test's energy by under 0.2 meV. Where the carrier leaves its orbital on the defect, the difference of the two curves is extended as a straight line. Levels have Kumagai and Oba's correction (Phys. Rev. B 89, 195205), and count from that method's own band edges. The ions beyond the cell are added, as a second vibration that a point charge displaces, to the relaxation energies, Huang–Rhys factors, light, barriers and cross-sections. Cross-sections follow Alkauskas, Yan and Van de Walle (Phys. Rev. B 90, 075202), on each method's anharmonic curves. All take HSE06's electron–phonon coupling with the bands within 26 meV of the edge, uncorrected for the cell's charge, and a point charge's Sommerfeld factor at HSE06's harmonic mean mass. That analysis is by our own code. There is no spin–orbit coupling, dispersion term, vibrational entropy or narrowing of the gap by vibrations.", "lab_check": {"result": "This kind missed most of the marks that were set before it was compared with measurements. Only its levels passed. The figures are HSE06's, mostly for Si, Ge and GaN, and no gate oxide or silicon nitride was checked.", "levels": "Passed in HSE06 and DD-r²SCAN, and missed in the other two. 55 of 57 were found, and missed by 0.13 eV on average (10% of the gap), and by up to 0.67. DD-r²SCAN's missed by 0.13, HISS's by 0.18 and r²SCAN's by 0.28. Differences within a host missed by 0.14 eV, which is 90% of their mean size, though those over 0.2 eV had the right sign in 93% of pairs. The only three in oxides (Ga₂O₃ and ZnO) were all about 0.4 eV too shallow (34 to 71% of their depth). HSE06's gaps of GaN and AlN are 8% too narrow, and the other hybrids' 5 to 16% too wide. Oxides' gaps may be further off.", "relaxation_energies": "Missed. 20 were too large by 0.17 eV on average (53% of the measured mean), as an offset and not a factor, and the other hybrids' were larger still. In GaN about 0.07 eV of that comes from how the measured ones are defined. Changes within a host were good to 28%, and those over 0.1 eV had the right sign in 96% of pairs. Ten phonon energies were 37% too low, largely as they leave out the ions beyond the cell.", "light": "Missed. All 16 energies were too low, by 0.45 eV on average (17%; DD-r²SCAN's missed by 12% and HISS's by 11%) and by up to 1.3 in ZnO, though changes over 0.2 eV within a host all had the right sign. Ten widths in GaN were within 11% on average, but their order was unreliable.", "cross_sections": "Missed badly. 30 of 44 got a value. The 16 that release under three times their relaxation energy were off by a median factor of 10, and by up to 10⁵. The other 14 were off by a median factor of about 6,000, and by up to 10¹⁰ or more, nearly all too low, as were all 7 at attractive centres.", "barriers": "Missed. The cross-sections' own had a value for only 11, which missed by 0.02 eV on average, or as much as their size. Of the 16 classical barriers on the curves, 8 were under 0.1 eV, and the rest were 0.12 to 2.3 eV. So a high barrier or a small cross-section here doesn't show that the real capture is slow."}, "known_error": "A random sample, of 69 levels of 25 defects, was repeated in HSE06 in a cell about twice as large, at one k-point. In gaps over 2 eV the levels moved by 0.3% of the gap on average, the relaxation energies by 1.5% of their mean and the barriers by 5% of theirs. In narrower gaps those were 1.3%, 7% and 27%, the last mostly in a few cases. Cross-sections typically moved under twofold, but at worst by over 10⁵ (in Ge). By the later, fuller set of those repeats, about one in nine distances between the minima, and one in seven Huang–Rhys factors, moved by 10% or more. Searching 26 crossings in all coordinates changed their barriers by about 20% of their mean, and lowered 5 by over 0.1 eV. In a small cell, VASP's HSE06 repeated 172 sums of the two relaxation energies to 0.3% of their mean in the wider gaps, and to 0.5% in the narrower. In one more it ended in another electronic state, and was 55% higher. A barrier that rests on an extended curve is rough. Searching 61 defects again, with three times the random moves, found a lower state at 7 of their 183 stable charges (4%).", "definitions": "Q is the mass-weighted distance along the straight line from the higher charge's minimum (x = 0) to the lower's (x = 1). A charge's relaxation energy is its energy at the other's structure above its own minimum. Its phonon energy is from the cell's curvature along Q about that minimum, and its Huang–Rhys factor counts the phonons in its relaxation. A barrier on the curves is the least classical energy at which the two states meet, with the carrier at its band's edge. Tunnelling or a crossing off the line can make a real activation energy far lower, and a repulsive centre's field adds to it. Marcus's is (released − λ)²/4λ, for the mean relaxation energy λ, where the two are within twofold. A capture is inverted if it releases more than the final charge's relaxation energy. Light's energies are vertical ones, between the level and that band's edge. They're given where they lie in the gap and both charges keep the carrier on the defect, and don't show that it glows. A width is at half height, for a Gaussian. It takes one vibration along the line for all those in the cell, and so is narrower than they would give wherever soft and stiff ones both take part. A cross-section is for direct capture by many phonons alone, into one final structure, and is the coefficient over √(3kT/m), with the density-of-states mass. It leaves out capture through excited or hydrogen-like states, other vibrations, Auger capture and light, so a real one can be far larger. The carrier is taken to be in its band, though many oxides trap holes by themselves. A host's atom between the sites, with an empty site beside it, has sometimes just swung aside by about 1 Å, with its bonds whole. A small v is a vacancy.", "notes_with_values_in_HSE06_unless_they_name_another_method": ["In this host HSE06 traps a hole with no defect, about 0.12 eV from its band's edge. So a defect binds one only by as much as its level is deeper than that.", "Some of these results are doubtful; see the notes after them."], "band_gap_eV": {"HSE06": 2.6, "DD-r²SCAN": 3.52, "HISS": 3.55, "r²SCAN": 1.67}, "level_above_valence_band_eV": {"HSE06": 2.4, "DD-r²SCAN": 2.96, "HISS": 2.99, "r²SCAN": 1.66}, "distance_between_the_minima_u½Å": {"HSE06": 2.57, "DD-r²SCAN": 2.58, "HISS": 2.69, "r²SCAN": 2.4}, "longest_move_of_an_atom_Å": {"HSE06": 0.14, "DD-r²SCAN": 0.13, "HISS": 0.14, "r²SCAN": 0.12}, "part_of_each_relaxation_energy_from_ions_beyond_the_cell_eV": 0.22, "states": [{"charge": 2, "net_spin_μB": 1, "structure_in_HSE06": "One C lies 0.75 Å from a 4-fold site of O, with 1 O at 1.36 Å, 1 Ti at 1.99 Å and 2 In at 2.40 to 2.46 Å. One Ti lies 0.30 Å from a 6-fold site of In, with 5 O at 1.97 to 2.07 Å and 1 C at 1.99 Å. Those two atoms are 1.99 Å apart. Of the host's other atoms, these have drawn apart: In–O from 2.23 to 3.11 Å.", "relaxation_energy_eV": {"HSE06": 0.99, "DD-r²SCAN": 1.04, "HISS": 1.11, "r²SCAN": 0.89}, "phonon_energy_meV": {"HSE06": 31, "DD-r²SCAN": 32, "HISS": 32, "r²SCAN": 32}, "Huang_Rhys_factor": {"HSE06": 28.0, "DD-r²SCAN": 28.0, "HISS": 31.0, "r²SCAN": 24.0}}, {"charge": 1, "net_spin_μB": 0, "structure_in_HSE06": "One C lies 0.74 Å from a 4-fold site of O, with 1 O at 1.49 Å, 1 Ti at 1.93 Å and 2 In at 2.29 Å. One Ti lies on a 6-fold site of In, with 1 C at 1.93 Å and 5 O at 1.99 to 2.11 Å. Those two atoms are 1.93 Å apart. Of the host's other atoms, these have drawn apart: In–O from 2.23 to 3.04 Å.", "relaxation_is_a_rough_one_from_an_extended_curve_in": "r²SCAN", "relaxation_energy_eV": {"HSE06": 0.89, "DD-r²SCAN": 0.99, "HISS": 1.07, "r²SCAN": 0.73}, "phonon_energy_meV": {"HSE06": 31, "DD-r²SCAN": 32, "HISS": 32, "r²SCAN": 31}, "Huang_Rhys_factor": {"HSE06": 24.0, "DD-r²SCAN": 27.0, "HISS": 29.0, "r²SCAN": 20.0}}], "electron_capture": {"reaction": "C_O–Ti_In(+2) + e⁻ → C_O–Ti_In(+1)", "centre": "attractive", "energy_released_eV": {"HSE06": 0.2, "DD-r²SCAN": 0.56, "HISS": 0.56, "r²SCAN": 0.01}, "barrier_on_the_curves_eV": {"DD-r²SCAN": 0.05, "HISS": 0.06}, "Marcus's_barrier_eV": {"HSE06": 0.14, "DD-r²SCAN": 0.05, "HISS": 0.06, "r²SCAN": 0.2}, "absorbed_light_that_frees_the_carrier_eV": {"HSE06": 1.2, "DD-r²SCAN": 1.61, "HISS": 1.66, "r²SCAN": 0.9}, "doubts_on_the_cross_section": "An attractive centre often captures much faster through its hydrogen-like states.", "direct_multiphonon_cross_section_at_300_K_cm²": {"HSE06": 7.6e-17, "DD-r²SCAN": 4.7e-15, "HISS": 2.8e-15, "r²SCAN": 6.2e-18}, "its_range_among_the_hybrids_in_decades": 1.8, "in_HSE06": {"coupling_eV_per_u½Å": 0.017, "coupling_taken_at": "C_O–Ti_In(+1)", "Sommerfeld_factor_at_300_K": 14.0, "coefficient_at_300_K_cm³_per_s": 1.9e-09, "cross_section_cm²": {"150 K": 6.8e-18, "450 K": 2.1e-16}, "its_activation_energy_near_300_K_eV": 0.08}}, "hole_capture": {"reaction": "C_O–Ti_In(+1) + h⁺ → C_O–Ti_In(+2)", "centre": "repulsive", "energy_released_eV": {"HSE06": 2.4, "DD-r²SCAN": 2.96, "HISS": 2.99, "r²SCAN": 1.66}, "Marcus's_barrier_eV": {"HSE06": 0.57, "DD-r²SCAN": 0.93, "HISS": 0.83, "r²SCAN": 0.22}, "emitted_light_eV": {"HSE06": 1.41, "DD-r²SCAN": 1.91, "HISS": 1.88, "r²SCAN": 0.77}, "its_width_at_0_K_eV": {"HSE06": 0.47, "DD-r²SCAN": 0.48, "HISS": 0.49, "r²SCAN": 0.44}, "doubts_on_the_cross_section": "A point charge overstates the repulsion of so heavy or weakly screened a carrier.", "direct_multiphonon_cross_section_at_300_K_cm²": {"HSE06": "under 1e-24", "DD-r²SCAN": "under 1e-24", "HISS": "under 1e-24", "r²SCAN": 8.2e-24}, "in_HSE06": {"coupling_eV_per_u½Å": 0.0087, "coupling_taken_at": "C_O–Ti_In(+1)", "Sommerfeld_factor_at_300_K": 3.1e-06}}, "agreement_between_methods": {"the_level_lies": {"in the gap's upper half": "HSE06, DD-r²SCAN, HISS and r²SCAN"}, "the_lower_barrier_on_the_curves_is": {"the electron's": "HSE06, DD-r²SCAN and HISS", "neither, within 0.05 eV or both too high": "r²SCAN"}, "the_electron's_capture_is": {"not inverted": "HSE06, DD-r²SCAN, HISS and r²SCAN"}, "the_hole's_capture_is": {"inverted": "HSE06, DD-r²SCAN, HISS and r²SCAN"}, "range_of_λ_among_the_hybrids_as_percent_of_its_mean": 15}, "atoms_in_HSE06": {"orbital_that_takes_the_carrier": "By Löwdin's projections at x = 0.5 and one k-point, which can make like atoms differ, it has 43% on C1 (mostly p), 14% on O1 (mostly p), 9% on Ti1 (mostly d), 7% on In2 (mostly p) and 6% on In1 (mostly s), and 1% on the half of the atoms that is furthest from the defect.", "bonds_and_near_distances_that_change_most_Å_from_+2_to_+1": ["In3–O1 2.601 → 2.424", "In2–C1 2.457 → 2.290", "In4–O1 2.597 → 2.446", "C1–O1 1.364 → 1.489", "In1–C1 2.404 → 2.290", "In2–O6 2.192 → 2.267"], "columns": "atom | place at x = 0, in Å from the defect's middle | move to x = 1, in Å | moments at x = 0 and 1, in μB | Bader charges likewise", "nearest_atoms": ["C1 | -0.21 -0.25 0.94 | -0.03 0.00 0.05 | 0.45 0.00 | -0.29 -0.71", "Ti1 | 0.21 0.25 -0.94 | -0.01 -0.01 0.12 | 0.04 0.00 | 2.20 2.17", "O1 | 0.71 0.75 0.93 | 0.05 0.10 0.08 | 0.19 0.00 | -1.23 -1.19", "O2 | 1.49 -1.17 -1.42 | 0.02 -0.01 0.01 | 0.01 0.00 | -1.31 -1.32", "O3 | -1.15 -0.89 -1.81 | 0.01 0.00 0.04 | 0.00 0.00 | -1.31 -1.32", "O4 | -0.99 1.76 -1.41 | -0.02 0.01 0.01 | 0.01 0.00 | -1.32 -1.32", "O5 | 1.68 1.49 -1.71 | -0.01 0.00 0.02 | 0.00 0.00 | -1.32 -1.32", "In1 | 0.30 -2.19 2.26 | 0.04 0.07 -0.08 | 0.07 0.00 | 1.89 1.82", "In2 | -2.25 0.01 2.28 | 0.08 0.02 -0.09 | 0.07 0.00 | 1.90 1.83", "In3 | 0.21 2.90 2.31 | -0.01 -0.06 -0.04 | 0.01 0.00 | 1.97 1.97", "In4 | 2.89 0.58 2.34 | -0.06 0.02 -0.04 | 0.01 0.00 | 1.97 1.97", "O6 | -3.83 -0.80 3.58 | 0.03 0.02 -0.03 | 0.00 0.00 | -1.31 -1.31"]}, "curves_in_HSE06": {"columns": "x | Q in u½Å | the cell's energy in eV above its own minimum, of C_O–Ti_In(+2) | of C_O–Ti_In(+1). Brackets mark a point that the curve leaves out, as one charge's electrons are changing their state there or before it, and a dash one that wasn't obtained.", "points": ["-3.44 | -8.86 | 8.014 | –", "-1.32 | -3.41 | 1.022 | –", "-0.87 | -2.24 | 0.603 | (1.228)", "-0.43 | -1.09 | 0.143 | (1.008)", "0.00 | 0.00 | 0.000 | (0.663)", "0.25 | 0.64 | 0.049 | 0.408", "0.50 | 1.29 | 0.194 | 0.187", "0.75 | 1.93 | 0.435 | 0.047", "1.00 | 2.57 | 0.769 | 0.000", "1.43 | 3.68 | 1.564 | 0.146", "1.87 | 4.81 | 2.642 | 0.610", "2.31 | 5.93 | (3.940) | 1.412", "2.75 | 7.08 | (5.260) | 2.615"]}, "host_crystal": {"primitive_cell_Å": ["5.0785 5.0785 5.0785", "5.0785 -5.0785 -5.0785", "-5.0785 5.0785 -5.0785"], "supercell_matrix": [[-1, 1, 0], [-1, -1, -2], [-1, -2, -1]], "nearest_image_Å": 14.4, "means_over_directions_in_r²SCAN": {"optical_permittivity": 4.31, "static_permittivity": 10.5, "mean_longitudinal_optical_phonon_meV": 70}, "masses_of_one_band_and_valley_in_HSE06": {"electron": {"density_of_states": 0.22, "harmonic_mean": 0.22}, "hole": {"density_of_states": 5.0, "harmonic_mean": 4.4}}}, "notes_on_the_results": {"notes_with_values_in_HSE06_unless_they_name_another_method": ["At the other charge's structure C_O–Ti_In(+1) has a lower electronic state than the one whose values are given: by 0.25 eV in HSE06 (net spin 2 μB), 0.24 eV in DD-r²SCAN (net spin 2 μB) and 0.13 eV in HISS (net spin 2 μB).", "In HSE06 the curves leave out one or more points at or between the minima, from where the energy or slope breaks from their trend, so barriers beyond that are less sure."]}, "run_times": ["HSE06 relaxation and search for lower electronic states in our DFT code, 3 runs (160 atoms): 30 to 35 s each on one H100.", "HSE06 in our DFT code: both charges' relaxations, the points of both curves, and the searches for lower electronic states (160 atoms): 257 s on one H100.", "HSE06 relaxation of the perfect supercell, and band edges in the primitive cell, in our DFT code (160 atoms): 18 s on one H200.", "HSE06 electron–phonon couplings with the band edges in our DFT code (160 atoms): 243 s on one H100.", "DD-r²SCAN in our DFT code: both charges' relaxations, the points of both curves, and the searches for lower electronic states (160 atoms): 349 s on one H100.", "DD-r²SCAN relaxation of the perfect supercell, and band edges in the primitive cell, in our DFT code (160 atoms): 17 s on one H100.", "HISS in our DFT code: both charges' relaxations, the points of both curves, and the searches for lower electronic states (160 atoms): 434 s on one H100.", "HISS relaxation of the perfect supercell, and band edges in the primitive cell, in our DFT code (160 atoms): 38 s on one H200.", "r²SCAN in our DFT code: both charges' relaxations, the points of both curves, and the searches for lower electronic states (160 atoms): 1,235 s on 32 vCPUs (Intel Xeon 6975P-C).", "r²SCAN relaxation of the perfect supercell, and band edges in the primitive cell, in our DFT code (160 atoms): 28 s on 32 vCPUs (AMD EPYC)."]}